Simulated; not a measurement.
{"step": "CH3C(C)CH3* + O* → CH3C(C)CH2* + OH*", "face": "Ru(0001)", "about": "Part of a network of reactions for the thermal atomic layer deposition of Ru on itself. The slab was cut from the crystal at rev-vdW-DF2's lattice (a = 2.711, c = 4.276 Å), and is 6.4 Å thick, with its lowest 50% of atoms held. In rev-vdW-DF2's tests of this slab with Cl, CO and an adatom, a finer k-mesh than the energies' moved an energy of adsorption by up to 0.01 eV (0.5%), a wider cell (where the site was the same) by 0.01 eV (0.6%), and more held layers by 0.07 eV (3.3%), where the percentages are of those energies' mean size.", "method": "Plane-wave PAW DFT in our DFT code. rev-vdW-DF2 made the structures and vibrations, from starts that learned potentials proposed, and r²SCAN+rVV10, optB88-vdW and RPBE are single points on those structures. optB88-vdW is close kin to rev-vdW-DF2, so their agreement shows little, and RPBE has no dispersion, so it binds large fragments too weakly. A star marks what is adsorbed. Each fragment is alone in its cell on a clean face, where a film that grows is crowded and rough. Energies are electronic, with no zero-point energy unless they say so. The slab is Ru64, with its lowest 32 atoms held, in a cell of 1.02 nm² by 25 Å, with a dipole correction. Its k-mesh is 2×2 shifted for structures and 3×3 shifted for energies, which are extrapolated from a Gaussian smearing of 0.2 eV. Each energy had a search for lower electronic states. rev-vdW-DF2's also tested for a magnet, and the other methods have spin only where it found one. Wavenumbers are with the slab held still, so by the reduced mass the stretch of a bond to one of its atoms is too low, by up to about half where that atom is much the lighter. Reactants and products are each at their lowest found, and apart, from runs that aren't among those timed here. Atoms count as bonded within 1.22 times the sum of their covalent radii plus 0.1 Å, and hollows of different stacking aren't told apart.", "search": "The learned potential PET-MAD began 18 scans and 40 guesses with the bonds half made, and refined the lowest, which it also tried at 24 other places. Another learned potential climbed from 32 copies of the lowest tops. DFT tried 3 of the lowest paths, and a lower one may exist. Moves between sites and conformers are taken to be faster than the step. One calculator jumped between all these structures, which is the likely cause of any warning on its trajectory's energy.", "known_errors": ["Against 15 barriers of small molecules on Ru, Rh, Ir and NiAl, derived from measurements (three are those of functionals that match molecular beams, one of them RPBE), the mean absolute error was 0.41 eV (46% of the mean size) in rev-vdW-DF2, 0.50 (55%) in r²SCAN+rVV10, 0.35 (39%) in optB88-vdW and 0.16 (18%) in RPBE. On average rev-vdW-DF2 put the 7 from the gas 0.56 eV (77%) too low, the 5 splittings on the surface 0.29 eV (31%) too low and the 3 recombinations 0.28 eV (22%) too high. In rev-vdW-DF2, 29 differences between them of over 0.2 eV (0.87 on average) were 58% off, and 86% had the right sign. So rev-vdW-DF2 missed our pass mark (0.2 eV and 25%, with differences under 50% off and 85% right in sign). RPBE met it. Trends between faces are barely tested. No measured case had a halogen, a precursor or a large ligand, or was on Mo or a silicide.", "A random 162 steps were searched again on PET-MAD alone, about three times as hard and from another seed. In rev-vdW-DF2 its top was over 0.1 eV lower (about 14% of a typical barrier) in 24, and that much higher in 11. Only 10 of the lower ones were converged saddles that lead to the products, and those were at most 0.5 eV lower.", "As a test of the program alone, VASP made r²SCAN+rVV10 single points on the same structures for 1099 steps of smaller fragments without spin. Its barriers differed from our DFT code's by a mean 0.004 eV (0.6% of their mean size), and by at most 0.03."], "outcome": "The top is a saddle that was converged on DFT's forces, with a negative curvature along its mode. DFT relaxations from its two sides gave the structures before and after it. Those could stop at 0.05 eV/Å, so either may be a shelf and no true minimum.", "top_above_the_reactants_eV": {"rev-vdW-DF2": 1.32, "r²SCAN+rVV10": 1.45, "optB88-vdW": 1.34, "RPBE": 1.3, "range": "0.15 eV, 11% of their mean size (0.13 eV without RPBE)"}, "reaction_energy_eV": {"rev-vdW-DF2": 0.46, "r²SCAN+rVV10": 0.42, "optB88-vdW": 0.58, "RPBE": 0.63, "range": "0.21 eV, 40% of their mean size (0.16 eV without RPBE)", "signs": "agree"}, "rates": {"about": "By transition-state theory, at kT/h over the highest in free energy of the top and the two sides, with no tunnelling, diffusion or count of equivalent paths. Where two fragments meet, a constant is per site, and is to be multiplied by both coverages. The adsorbate's atoms vibrate harmonically on a rigid slab, with imaginary modes and those under 50 cm⁻¹ raised to that, which understates the entropy of what is loosely bound.", "°C": [200, 300, 400], "forward": {"rev-vdW-DF2_zero_point_change_to_the_top_eV": -0.12, "rev-vdW-DF2_prefactor_over_the_top_at_300_°C_per_s": "7.1e+12", "log10_rate_constant_per_s": {"rev-vdW-DF2": [0.1, 2.3, 3.9], "r²SCAN+rVV10": [-1.3, 1.2, 3.0], "optB88-vdW": [-0.1, 2.2, 3.8], "RPBE": [0.3, 2.5, 4.1], "range": [1.6, 1.3, 1.1], "range_without_RPBE": [1.4, 1.1, 0.9]}}, "backward": {"rev-vdW-DF2_zero_point_change_to_the_top_eV": -0.08, "rev-vdW-DF2_prefactor_over_the_top_at_300_°C_per_s": "8.0e+12", "log10_rate_constant_per_s": {"rev-vdW-DF2": [4.5, 6.0, 7.0], "r²SCAN+rVV10": [2.7, 4.5, 5.8], "optB88-vdW": [5.6, 6.9, 7.8], "RPBE": [6.6, 7.7, 8.5], "range": [3.9, 3.2, 2.7], "range_without_RPBE": [2.9, 2.4, 2.0]}}}, "in_rev-vdW-DF2": {"apart": {"CH3C(C)CH3*": "C to 3 Ru; C to 1 Ru", "O*": "O to 3 Ru", "CH3C(C)CH2*": "C to 3 Ru; C to 1 Ru; C to 2 Ru", "OH*": "O to 3 Ru"}, "along_the_path": {"before": {"eV_against_the_top_on_the_structures_mesh": -0.91, "parting_C3–H6_Å": 1.1, "forming_H6–O11_Å": 2.62, "bonded": "C to 3 Ru; O to 3 Ru"}, "top": {"eV_against_the_top_on_the_structures_mesh": 0.0, "parting_C3–H6_Å": 1.44, "forming_H6–O11_Å": 1.19, "bonded": "C to 3 Ru; O to 3 Ru"}, "after": {"eV_against_the_top_on_the_structures_mesh": -0.22, "parting_C3–H6_Å": 2.24, "forming_H6–O11_Å": 0.99, "bonded": "C to 3 Ru; O to 3 Ru"}}, "at_the_top": {"bonds_to_the_slab_Å": {"C1–Ru(s)": [2.0, 2.04, 2.1], "O11–Ru(s)": [2.08, 2.09, 2.09]}, "own_bonds_Å": {"C1–C2": 1.43, "C2–C3": 1.4, "C2–C7": 1.5, "H6–O11": 1.19}, "bader_charge_e": -1.03, "bader_charges_e": {"C1": -0.52, "C2": 0.01, "C3": -0.16, "C7": 0.02, "O11": -0.97}, "work_function_eV": {"clean": 5.3, "with_it": 4.58}, "d_band_centre_of_the_bonded_atoms_when_clean_eV": -1.46, "largest_move_of_a_slab_atom_Å": 0.11, "wavenumbers_cm-1": "1206i 68 106 123 189 242 305 308 390 396 472 536 574 592 695 867 912 978 999 1021 1145 1257 1272 1338 1354 1408 1415 1477 2918 2970 3003 3017 3102", "structure_Å": "C1 0.00 0.00 1.32; C2 0.01 0.42 2.69; C3 1.21 0.80 3.32; H4 1.17 1.11 4.37; H5 2.15 0.37 2.97; H6 1.37 1.95 2.46; C7 -1.30 0.56 3.42; H8 -1.20 1.20 4.30; H9 -2.09 0.94 2.76; H10 -1.62 -0.44 3.75; O11 1.45 2.49 1.40; Ru(s) -1.40 -0.70 0.07; Ru(s) 1.44 -0.73 0.07; Ru(s) 0.01 1.71 0.09; Ru(s) 1.38 4.08 0.04; Ru(s) 2.80 1.68 0.04"}}, "run_times": ["a search for a fragment's poses with the learned potential PET-MAD (74 atoms): 150 s on 16 vCPUs (AMD EPYC).", "a search for a step's saddles with the learned potential PET-MAD (75 atoms): 1,496 s on 16 vCPUs (AMD EPYC).", "rev-vdW-DF2 search for a saddle and its ends in our DFT code, with the learned potential PET-MAD choosing the steps (75 atoms): 1,016 s on 16 vCPUs (AMD EPYC).", "rev-vdW-DF2 relaxation of a slab in our DFT code (64 atoms): 29 s on 16 vCPUs (AMD EPYC).", "rev-vdW-DF2 single point on a slab in our DFT code, with a search for lower electronic states, 3 runs (64 to 75 atoms): 18 to 474 s each on 16 vCPUs (AMD EPYC).", "r²SCAN+rVV10 single point on a slab in our DFT code, with a search for lower electronic states, 2 runs (64 to 75 atoms): 115 to 253 s each on 16 vCPUs (AMD EPYC).", "optB88-vdW single point on a slab in our DFT code, with a search for lower electronic states, 2 runs (64 to 75 atoms): 35 to 90 s each on 16 vCPUs (AMD EPYC).", "RPBE single point on a slab in our DFT code, with a search for lower electronic states, 2 runs (64 to 75 atoms): 31 to 75 s each on 16 vCPUs (AMD EPYC).", "searches for saddles and their ends with a learned potential, and not DFT (75 atoms): 16 s on one shared H100.", "rev-vdW-DF2 force constants of an adsorbate by finite differences in our DFT code, 2 runs (75 atoms): 578 to 802 s each on 16 vCPUs (AMD EPYC)."]}